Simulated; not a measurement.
{"formula": "CsHg3Cl7", "space_group": "C2/m", "property": "relaxed structure and formation energy", "method": {"name": "r²SCAN+rVV10", "program": "dft"}, "notes": ["The values with spin–orbit coupling rest on a further run, with no atom moved. All the others leave it out.", "The hull is built from a list of measured and predicted phases of these elements, in the same method. Most of those were relaxed by a learned potential and then loosely by DFT, which in a few left the potential's cell as it was.", "A label such as Hg1 counts that element's sites, in the structure's order.", "The formation energy is relative to bcc Cs, solid Hg and Cl₂ molecules.", "Our list of phases has no other structure of this formula, so none was compared.", "The gap of a halide in r²SCAN+rVV10 is typically 25 to 35% too narrow, by our tests."], "values": {"formation_energy_eV_per_atom": -1.127, "energy_above_hull_meV_per_atom": 22, "cohesive_energy_eV_per_atom": 2.24, "band_gap_eV": 2.62, "gap_is_direct": false, "least_direct_gap_eV": 2.73, "density_g_per_cm3": 5.36, "volume_Å3_per_atom": 27.7, "magnetic_order": "none", "formation_energy_with_spin_orbit_eV_per_atom": -1.123, "band_gap_with_spin_orbit_eV": 2.61, "least_direct_gap_with_spin_orbit_eV": 2.72, "dimensions_of_bonding": 3, "is_polar": false, "nearest_neighbours_Å": {"Hg–Cl": 2.34, "Cs–Cl": 3.3}, "neighbours": {"Cs": "12 Cl at 3.30 to 4.03 Å [distorted CsCl₁₂ icosahedron]", "Hg1": "6 Cl (2 at 2.34 and 4 at 3.05 Å, the nearest two 180° apart)", "Hg2": "5 Cl (2 at 2.38, 1 at 2.81 and 2 at 3.12 Å, the nearest two 168° apart) [2 more Cl at 3.35 Å]", "Cl1": "2 Hg at 2.81 Å (180° apart) and 2 Cs at 3.30 Å", "Cl2": "3 Hg (1 at 2.34 and 2 at 3.12 Å) and 1 Cs at 3.49 Å", "Cl3": "3 Hg (1 at 2.38, 1 at 3.05 and 1 at 3.35 Å) and 2 Cs at 3.68 and 4.03 Å"}, "lowest_mixture_of_other_formulas": [{"formula": "CsHg5Cl11", "space_group": "C2/m", "share_of_atoms": 0.773, "formation_energy_eV_per_atom": -1.046, "structure_is_from": "the Materials Project"}, {"formula": "CsHgCl3", "space_group": "P3_2", "share_of_atoms": 0.227, "formation_energy_eV_per_atom": -1.502, "structure_is_from": "the Materials Project"}], "energy_above_that_mixture_meV_per_atom": 22}, "structure": {"cell": {"a": 8.708, "b": 10.61, "c": 6.606, "beta": 93.34}, "sites": [["Cs", "2a", 0, 0, 0], ["Hg", "2b", 0, 0.5, 0], ["Hg", "4h", 0, 0.2649, 0.5], ["Cl", "2c", 0, 0, 0.5], ["Cl", "4i", 0.3507, 0, 0.2828], ["Cl", "8j", 0.1686, 0.2881, 0.231]], "relaxed_in": "r²SCAN+rVV10", "before_relaxation": {"source": "a calculated one from the Alexandria database", "space_group": "C2/m", "cell": {"a": 10.077, "b": 11.051, "c": 6.927, "beta": 96.16}, "sites": [["Cs", "2a", 0, 0, 0], ["Hg", "2b", 0, 0.5, 0], ["Hg", "4h", 0, 0.2563, 0.5], ["Cl", "2c", 0, 0, 0.5], ["Cl", "4i", 0.3454, 0, 0.2297], ["Cl", "8j", 0.1353, 0.2797, 0.2451]]}}, "notes_on_the_results": {"notes": ["DFT reaches this structure both by itself and after a learned potential has taken the relaxation's first steps. No distortion of lower symmetry was looked for, except any that an order of spins or orbitals brings, so the crystal may be unstable against one.", "Through its 6 Cl, Hg1 shares edges with 4 Hg. Through its 5 Cl, Hg2 shares edges with 3 Hg, and a corner with 1 Hg (Hg–Cl–Hg 180°). That count leaves out Cs.", "The crystal's strongest bonds, judged by their lengths, formed layers before its relaxation, and now form a three-dimensional network. A bond that joins them, Cs–Cl, has shortened from 4.86 to 4.03 Å.", "No moments survive from a start with parallel spins.", "The band gap is indirect, from a point near k = (0.38, 0.63, −0.13) to Γ. The least direct gap lies at Γ. Here k is in the reciprocal axes of the conventional cell."], "on_the_method": {"known_error": "On compounds with a large volume per atom in our tests, it missed measured formation enthalpies by 0.06 eV per atom and volumes by 1.7% on average. Its competing phases and elements may have used any of our builds. Put on one zero, their energies agreed within 0.13 meV per atom in nine of ten, but about one magnetic run in fifty ended in another state."}}, "run_times": {"relaxation_and_ground_state": ["The learned potential PET-MAD, first guess at the structure, which DFT may not use (11 atoms): 13 s on 4 vCPUs (Intel Xeon).", "r²SCAN+rVV10 single point, 3 runs (11 atoms): from 8 s (3×3×3 k-mesh) to 19 s (36 k-points, spin-polarised) on 4 vCPUs (Intel Xeon), summing to 43 s.", "r²SCAN+rVV10 relaxation, 2 runs (11 atoms): 7 s (144 k-points, 2 steps) and 9 s (36 k-points, 7 steps) on 16 vCPUs (AMD EPYC).", "r²SCAN+rVV10 relaxation, 2 runs (11 atoms, 6 steps): 16 s (16 k-points) and 16 s (24 k-points) on 4 vCPUs (Intel Xeon).", "r²SCAN+rVV10 single point with band energies (11 atoms, 36 k-points, bands at 76 k-points): 10 s on 16 vCPUs (AMD EPYC).", "r²SCAN+rVV10 single point with band energies, 2 runs (11 atoms, 36 k-points): 11 s (bands at 15 k-points) and 14 s (bands at 28 k-points) on 4 vCPUs (Intel Xeon).", "r²SCAN+rVV10+SOC single point with band energies (11 atoms, 3×3×3 k-mesh, bands at 11 k-points): 32 s on 16 vCPUs (Intel Xeon).", "Together these used 23 vCPU-minutes."]}}